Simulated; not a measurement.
{"material": "amorphous Ta₄₉Ti₃₄B₁₇", "nominal_atomic_percent": {"B": 17.0, "Ta": 49.0, "Ti": 34.0}, "how_its_cells_were_made": "The learned potential PET-MAD-S 1.6 cooled 6 melts of about 100 atoms (starting temperature 4500 K) at 120 K/ps, with its pressure corrected to DFT's, to 45% of their starting temperature, and then to 300 K in a few ps. VASP, in r²SCAN at one k-point, without spin, then relaxed each glass's atoms and volume at 0 K. So fast a quench leaves more disorder than a real glass has, and the composition may really crystallise or unmix.", "cell": "Number 3 of 6. One cell's values scatter about the glass's.", "atoms_in_the_cell": {"B": 17, "Ta": 49, "Ti": 34}, "structure": {"method": "A learned potential's quench, relaxed in r²SCAN by VASP.", "cubic_cell_side_angstrom": 11.665, "positions_angstrom": {"B": [[4.3, 0.03, 8.06], [0.82, 10.5, 2.01], [6.96, 9.88, 0.66], [0.84, 5.89, 1.47], [3.7, 9.32, 0.2], [4.94, 5.69, 0.41], [7.17, 2.94, 9.32], [9.59, 0.49, 11.27], [2.22, 8.66, 8.17], [0.02, 3.48, 5.8], [9.23, 5.97, 0.78], [0.85, 7.72, 3.91], [0.63, 5.87, 10.05], [7.69, 11.18, 5.93], [3.24, 2.33, 2.72], [4.36, 1.05, 2.3], [2.7, 8.25, 3.57]], "Ta": [[8.21, 4.03, 11.36], [0.48, 1.34, 8.25], [6.75, 5.99, 1.78], [9.41, 4.76, 5.34], [7.86, 10.52, 10.39], [9.82, 2.06, 1.23], [4.52, 7.89, 7.42], [10.87, 6.24, 2.85], [10.1, 11.52, 9.11], [2.17, 10.93, 0.04], [11.02, 4.49, 0.27], [2.52, 5.51, 0.09], [1.37, 3.56, 10.12], [0.15, 7.47, 8.37], [6.5, 3.11, 6.79], [0.09, 9.93, 7.08], [0.52, 5.71, 5.59], [2.22, 7.99, 10.46], [3.27, 0.5, 4.45], [8.61, 8.3, 0.71], [4.07, 7.43, 1.62], [4.26, 9.54, 4.83], [7.96, 1.0, 7.8], [8.44, 4.51, 8.19], [6.76, 4.47, 4.17], [8.29, 7.03, 3.97], [11.3, 7.38, 11.65], [6.0, 11.52, 3.39], [5.59, 0.36, 6.17], [2.18, 7.87, 5.91], [5.03, 6.92, 4.27], [6.78, 6.14, 6.38], [2.12, 3.3, 4.47], [5.3, 11.41, 0.42], [10.65, 9.04, 2.61], [8.87, 9.6, 7.26], [5.07, 2.45, 4.34], [10.67, 8.32, 5.2], [2.84, 1.03, 9.52], [4.06, 4.9, 5.95], [8.08, 1.62, 4.47], [0.81, 1.07, 5.56], [4.31, 4.43, 2.35], [8.29, 11.38, 1.58], [5.46, 3.67, 11.17], [2.27, 5.98, 3.33], [6.4, 8.86, 2.59], [10.66, 0.03, 3.21], [3.4, 10.38, 2.31]], "Ti": [[7.13, 7.78, 8.75], [6.16, 10.25, 8.0], [7.15, 6.25, 10.87], [6.78, 8.82, 5.68], [8.88, 4.26, 2.53], [7.56, 1.45, 11.05], [10.92, 2.86, 3.78], [9.78, 8.75, 9.69], [1.45, 8.28, 1.64], [4.51, 6.48, 10.04], [3.95, 9.99, 9.56], [0.94, 10.26, 9.53], [10.84, 10.33, 0.2], [6.56, 2.38, 1.87], [1.43, 3.66, 1.82], [3.78, 3.64, 9.04], [5.58, 1.26, 9.25], [0.35, 1.23, 11.22], [9.99, 0.01, 5.91], [3.31, 2.04, 0.43], [1.73, 3.61, 7.25], [9.99, 2.46, 6.83], [5.84, 5.04, 8.6], [1.28, 10.09, 4.28], [1.33, 1.04, 2.49], [9.41, 6.87, 7.14], [9.78, 6.06, 10.01], [5.73, 8.54, 11.24], [2.37, 5.96, 8.33], [9.93, 2.6, 9.84], [11.2, 4.68, 8.1], [8.5, 10.12, 4.03], [3.58, 1.97, 6.81], [2.74, 10.68, 6.95]]}}, "density": {"method": "The volume that VASP's r²SCAN gave after the learned potential's quench.", "known_error": "Against 31 measured amorphous metals it was 3% high on average, and its root-mean-square error in a change was 9%.", "g_per_cm3": 11.2}, "resistivity": {"method": "Calculated by the Kubo–Greenwood formula, in r²SCAN without spin, by our plane-wave PAW DFT code, at 500 eV on a shifted 3×3×3 mesh. The formula's delta function is broadened to a half-width of 0.1 eV at 1/e of its height. The conductivity is averaged over the axes. The structure is VASP's relaxed one, with no thermal motion, so the temperature enters only by the Fermi function. Spin–orbit coupling, localisation beyond the cell, and a real sample's impurities, voids and surfaces are left out.", "known_error": "It narrowly missed our bar on 93 measured amorphous metals with under 40% of Mn, Fe and Co. It was about 10% low on average, and the root-mean-square error of the logarithm was 26% (32% among films), against 53% for one constant. By a split made afterwards, the 71 that are based on transition metals give 21% against 28%, with 83% of clearly different pairs in the right order, where our bar is 85%. All ten that measure over 300 µΩ cm came out at 0.4 to 0.7 of that. Only one of the 93 held nitrogen, and none was a boride or phosphide of an early transition metal.", "at_300_k_microohm_cm": 169.0, "at_other_broadenings_microohm_cm": {"0.05 eV": 188.0, "0.2 eV": 161.0, "0.4 eV": 160.0}, "notes_on_the_results": {"cautions": ["Among the checked alloys that were calculated at 100 to 200 µΩ cm, one constant did as well as this method (22%), so a small difference from another such alloy may not be real."]}}, "density_of_states": {"method": "Our sums over the same levels, in r²SCAN without spin, by our plane-wave PAW DFT code, each broadened by exp(−x²/s²) with s = 0.15 eV, and counting both spins.", "known_error": "It wasn't checked against measurements. A measured Sommerfeld coefficient is larger than the bare one, by the electrons' coupling to vibrations and spins.", "at_the_fermi_level_per_ev_and_atom": 0.85}, "run_times": ["r²SCAN ground state and Kubo–Greenwood sums in our DFT code (100 atoms): 281 s on 16 vCPUs (AMD EPYC)."]}